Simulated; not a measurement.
{"material": "amorphous Fe₇₅B₂₀Ni₅", "nominal_atomic_percent": {"B": 20.0, "Fe": 75.0, "Ni": 5.0}, "how_its_cells_were_made": "The learned potential PET-OMat-S 1.0 cooled 4 melts of about 100 atoms (starting temperature 2500 to 2600 K) at 70 to 72 K/ps, with its pressure corrected to DFT's, to 45% of their starting temperature, and then to 300 K in a few ps. VASP, in r²SCAN at one k-point, with collinear spin from a ferromagnetic start, then relaxed each glass's atoms and volume at 0 K. So fast a quench leaves more disorder than a real glass has, and the composition may really crystallise or unmix.", "cell": "Number 2 of 4. One cell's values scatter about the glass's.", "atoms_in_the_cell": {"B": 20, "Fe": 75, "Ni": 5}, "structure": {"method": "A learned potential's quench, relaxed in r²SCAN by VASP.", "cubic_cell_side_angstrom": 10.174, "positions_angstrom": {"B": [[2.87, 3.42, 8.14], [8.16, 1.42, 7.9], [0.53, 4.15, 2.78], [0.49, 2.02, 9.47], [2.99, 1.85, 4.04], [6.87, 1.71, 0.85], [0.73, 8.61, 7.78], [1.73, 6.96, 1.29], [5.61, 3.79, 5.77], [7.09, 7.86, 1.8], [9.36, 9.53, 0.12], [8.11, 6.64, 7.16], [3.35, 0.57, 10.05], [3.29, 8.77, 3.45], [1.83, 8.0, 4.2], [5.71, 0.56, 8.03], [4.57, 7.6, 6.73], [6.22, 0.73, 4.71], [6.41, 6.36, 4.42], [9.12, 4.99, 9.4]], "Fe": [[1.24, 0.4, 0.4], [2.2, 10.11, 8.31], [8.77, 1.33, 0.04], [5.38, 0.14, 0.12], [4.03, 1.76, 8.43], [8.66, 7.75, 9.21], [0.81, 8.29, 9.87], [6.43, 3.57, 2.37], [1.35, 2.27, 5.23], [7.52, 9.72, 1.12], [5.14, 8.71, 2.21], [7.91, 0.19, 6.13], [7.28, 4.57, 4.53], [9.03, 4.74, 7.1], [7.75, 3.67, 0.38], [4.79, 5.04, 4.3], [4.93, 7.69, 4.51], [8.4, 2.0, 2.37], [5.56, 9.54, 6.19], [7.25, 7.88, 5.52], [2.35, 2.45, 0.07], [5.06, 3.97, 7.91], [3.31, 0.59, 2.02], [4.06, 4.19, 2.12], [6.01, 7.78, 10.16], [6.55, 7.87, 7.78], [7.29, 3.27, 6.87], [9.63, 0.99, 4.33], [7.99, 7.07, 3.38], [9.32, 7.97, 1.68], [5.69, 4.86, 0.22], [9.09, 8.42, 6.88], [4.01, 6.45, 0.88], [3.23, 8.63, 0.26], [4.39, 0.15, 4.17], [7.62, 9.7, 3.58], [2.2, 6.3, 9.61], [7.45, 9.84, 8.82], [3.17, 6.65, 3.02], [6.57, 2.2, 8.96], [4.63, 6.48, 8.63], [1.81, 0.09, 4.07], [4.81, 2.36, 0.63], [1.05, 4.61, 6.14], [2.98, 6.23, 5.42], [10.13, 3.28, 0.92], [3.45, 3.43, 6.05], [0.66, 6.27, 3.31], [3.13, 8.78, 5.74], [9.93, 0.13, 2.16], [9.13, 3.02, 8.63], [5.96, 1.01, 2.54], [1.41, 2.16, 7.61], [2.34, 4.19, 3.91], [5.88, 5.81, 6.42], [8.77, 4.88, 2.54], [0.75, 10.14, 6.23], [0.94, 7.38, 5.95], [4.44, 9.16, 8.31], [1.9, 4.85, 1.45], [1.0, 4.26, 9.0], [7.48, 2.23, 4.58], [3.2, 0.95, 6.15], [0.19, 6.43, 8.05], [5.51, 1.77, 6.38], [9.14, 6.2, 5.29], [5.88, 6.18, 2.4], [1.29, 2.18, 2.67], [7.76, 6.12, 0.8], [2.57, 7.72, 7.82], [4.87, 2.6, 4.14], [7.18, 5.47, 8.61], [9.87, 0.27, 8.36], [9.67, 3.67, 4.49], [9.79, 8.64, 4.27]], "Ni": [[0.01, 6.01, 0.53], [9.4, 2.13, 6.42], [1.59, 8.64, 2.26], [3.52, 4.37, 9.76], [2.83, 5.3, 7.57]]}}, "density": {"method": "The volume that VASP's r²SCAN gave after the learned potential's quench.", "known_error": "Against 31 measured amorphous metals it was 3% high on average, and its root-mean-square error in a change was 9%.", "g_per_cm3": 7.41}}